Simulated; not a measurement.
{"material": "A free film of polar orthorhombic (Pca2₁) ZrO2 with (011) faces, 8 layers of cations thick, at +1.5% biaxial strain, bare", "series": ["A free film of polar orthorhombic (Pca2₁) ZrO2 with (011) faces, 8 layers of cations thick, bare. What changes is the strain.", "A free film of a compound in the phase polar orthorhombic (Pca2₁) with (011) faces, 8 layers of cations thick, at +1.5% biaxial strain, bare. What changes is the compound.", "A free film of ZrO2 with faces that come from the fluorite cube's {110}, 8 layers of cations thick, at +1.5% biaxial strain, bare. What changes is the phase and its face.", "A free film of polar orthorhombic (Pca2₁) ZrO2 with (011) faces, 8 layers of cations thick, at +1.5% biaxial strain. What changes is what cancels the polarisation's bound charge."], "method": "Plane-wave PAW DFT in VASP 6.6.1, with static nuclei and a 600 eV cutoff, on a neutral periodic film of Zr16O32 with 14 Å of vacuum and a dipole correction. It was cut from the crystal's r²SCAN+rVV10 structure (indexed on a cell of 5.273, 5.062 and 5.085 Å at 90.0°, 90.0° and 90.0°), with a face of 5.352 × 7.283 Å at 90.0°. Energies are on a 2×1 k-mesh that is shifted off Γ. Levels are on a 2×2 one with Γ, which can miss a band's edge, and so are HSE06's energies, as differences from r²SCAN+rVV10's. One-shot HSE06 is HSE06's energy and levels on r²SCAN+rVV10's orbitals, without self-consistency. There is no vibrational energy, substrate or electrode. The learned potential PET-MAD, with an electrostatic term of ours, relaxed 488 arrangements of a face on 1 cut between the layers of cations, with the inside held, and then 45 whole films. It also relaxed 6 starts made from the forms that like films take at another thickness or strain, in a smaller cell or in a like compound. With steps from PET-MAD, r²SCAN+rVV10 relaxed 4 structures, and this is the lowest. The others ended +0.00, +0.00 and +0.00 eV from it. One that only DFT keeps may have little or no barrier against leaving its phase. No larger cell was searched, and no other phase unless this film or a like one fell into it. Every atom was free, with no symmetry. The other functionals' values are single points on that structure and on its crystal's. By our own marks, a film keeps its phase if at most a twentieth of its middle layers' bonds break, as few are new, and as vectors they lie within 0.35 Å of the crystal's on average. A bond that moves by over 1.2 Å counts as broken.", "known_errors": ["r²SCAN+rVV10's bare surface energies, as means over Wulff shapes, against 17 measured on oxides, nearly all by calorimetry on powders: 28% off on average (our mark is 25%), and 7 are too large in size; the changes between them are 79% off (mark 50%), and 37 of 49 go the right way. This missed our marks. The measurements disagree too: monoclinic ZrO2 has 3.45 J/m² by its heat of solution (Radha et al., 2009), and 1.93 by that of adsorbing water (Drazin and Castro, 2015).", "r²SCAN+rVV10's shifts of the outer atoms, against 18 from diffraction on TiO2, Al2O3, MgO and ZnO: 64% off on average (our mark is 40%), and 12 are too large in size; 16 of 18 have the right sign. This missed our marks.", "The crystals' ionisation energies in HSE06, one-shot or self-consistent, against 9 from photoemission on oxides and GaN: 7% off on average (our mark is 10%), and 3 are too large in size; the changes between them are 71% off (mark 50%), and 24 of 27 go the right way. This missed our marks.", "A search with twice the effort, from another seed, found a lower form, by over 0.02 J/m², in 0 of 40 bare films that keep their phase. The largest gain was 0.00 J/m², or 0% of their mean surface energy.", "The records give the forms so found, but a film with no such start may have missed as much.", "In PBEsol, Quantum ESPRESSO's energies for each area differ from VASP's by 1.1% on average, in 82 of our bare films.", "On average over the 319 of our bare ZrO2 films that had both, one-shot HSE06 differs from self-consistent HSE06 by 0.2% in the energy for each area, +0.05 eV (+0.6%) in the ionisation energy and +0.12 eV (+2.4%) in the gap."], "doubts": ["Some of these results are doubtful; see the notes after them."], "thickness_at_the_crystal's_density_nm": 1.42, "r²SCAN+rVV10_phase": "Of the 81 bonds that its middle has as cut, it has broken 10, and it has made 9 new. As vectors they lie 0.65 Å from the crystal's. The coordination there is 6.1. So it has left its phase, as it was cut. Of the compound's crystals that we calculated, each turned and strained to fit, the nearest to its middle is tetragonal (P4₂/nmc), with the atoms a root-mean-square 0.25 Å off, and the next is cubic P-43m (the rhombohedral R3m phase before any strain), at 0.33 Å. That is no close fit.", "energies": {"about": "The film's energy over that of its crystal under the same strain, for the area of its two faces, so it's their mean.", "excess_energy_J_per_m2": {"r²SCAN+rVV10": 1.578, "r²SCAN": 1.315, "PBEsol": 1.199, "LDA": 1.442, "one-shot HSE06": 1.182, "HSE06": 1.176, "spread_as_percent_of_the_main_value": 25}, "the_compound's_usual_phase": "monoclinic (P2₁/c)", "the_film's_energy_over_that_phase's_crystal_meV_per_cation": {"r²SCAN+rVV10": 530.8, "r²SCAN": 460.4, "PBEsol": 438.1, "LDA": 517.4, "one-shot HSE06": 440.1, "HSE06": 438.5}, "its_own_crystal's_part_of_that_meV_per_cation": {"r²SCAN+rVV10": 51.0, "r²SCAN": 60.4, "PBEsol": 73.4, "LDA": 78.7, "one-shot HSE06": 80.6, "HSE06": 80.8}}, "r²SCAN+rVV10_stress": {"about": "The film's stress beyond its crystal's, as the mean of its two faces. It's positive where a face would shrink, and x is along the cell's first axis.", "excess_stress_N_per_m": {"xx": -4.82, "yy": 7.96, "xy": -0.03}, "the_crystal's_own_GPa": {"xx": 5.43, "yy": 4.62, "xy": 0.01}}, "r²SCAN+rVV10_polarisation": {"the_crystal's_bound_charge_by_formal_charges": "0.83 e on each face of the cell (34 μC/cm²), positive on the bottom"}, "levels_eV": {"the_top's_vacuum_over_the_bottom's": {"r²SCAN+rVV10": -0.01, "r²SCAN": -0.01, "PBEsol": -0.01, "LDA": -0.01, "HSE06": -0.01}, "about_the_edges": "Against the vacuum beside each face. The film's own edges are its last filled and first empty levels, wherever in the film they lie.", "the_film's_own_edges": {"r²SCAN+rVV10": {"top": {"ionisation_energy": 6.29, "electron_affinity": 2.05}, "bottom": {"ionisation_energy": 6.29, "electron_affinity": 2.06}, "gap": 4.23}, "one-shot HSE06": {"top": {"ionisation_energy": 7.04, "electron_affinity": 1.62}, "bottom": {"ionisation_energy": 7.05, "electron_affinity": 1.63}, "gap": 5.42}, "HSE06": {"top": {"ionisation_energy": 6.98, "electron_affinity": 1.66}, "bottom": {"ionisation_energy": 6.99, "electron_affinity": 1.67}, "gap": 5.31}}}, "r²SCAN+rVV10_structure": {"about": "Coordinations are Hoppe's effective ones, with their weighted bond lengths. An anion's charge is Bader's, with its hydrogens'. A face's anions are those down to 1.2 Å under its outer layer of cations.", "space_group_within_0.05_A": "P2_1/m", "its_cut_leaves_two_like_faces": false, "the_crystal": {"coordination": 6.7, "bond_A": 2.154, "bader_charge_e": 2.68, "anions": ["4 O on 3 cations at 2.13 Å, -1.33 e", "4 O on 4 cations at 2.21 Å, -1.35 e"]}, "layers_of_cations_from_the_top": {"coordination": [5.5, 6.3, 6.1, 6.2, 6.2, 6.1, 6.4, 5.5], "bond_A": [2.122, 2.146, 2.124, 2.131, 2.132, 2.124, 2.146, 2.122], "bader_charge_e": [2.62, 2.64, 2.66, 2.66, 2.66, 2.66, 2.64, 2.62]}, "spacings_between_them_A": [1.077, 2.531, 1.219, 2.442, 1.218, 2.531, 1.076], "their_changes_from_the_crystal's_percent": [-39.2, 42.8, -31.2, 37.8, -31.3, 42.8, -39.3], "each_face's_anions_and_any_foreign_ones_inside": {"top": ["4 O on 3 cations at 2.17 Å, -1.32 e"], "bottom": ["4 O on 3 cations at 2.17 Å, -1.32 e"]}, "cell_A": [[5.352, 0.0, 0.0], [0.0, 7.283, 0.0], [0.0, 0.0, 26.9]], "fractional_positions": {"O": "0.0362 0.9620 0.7398; 0.0362 0.4620 0.7398; 0.4955 0.4620 0.7378; 0.4955 0.9621 0.7378; 0.9716 0.2120 0.6741; 0.9716 0.7120 0.6741; 0.4950 0.7120 0.6683; 0.4950 0.2120 0.6683; 0.7012 0.9620 0.6049; 0.7012 0.4620 0.6049; 0.2258 0.4618 0.5990; 0.2258 0.9618 0.5990; 0.1305 0.7119 0.5368; 0.1305 0.2119 0.5368; 0.6551 0.7120 0.5322; 0.6551 0.2119 0.5322; 0.8532 0.4620 0.4679; 0.8532 0.9620 0.4679; 0.3779 0.4619 0.4633; 0.3779 0.9619 0.4632; 0.2831 0.2119 0.4010; 0.2831 0.7119 0.4010; 0.8078 0.2121 0.3952; 0.8078 0.7121 0.3952; 0.0148 0.9621 0.3317; 0.0148 0.4621 0.3317; 0.5386 0.9621 0.3260; 0.5386 0.4621 0.3260; 0.0156 0.2121 0.2624; 0.0156 0.7121 0.2624; 0.4749 0.7122 0.2602; 0.4749 0.2122 0.2602", "Zr": "0.2477 0.7119 0.7248; 0.2478 0.2119 0.7248; 0.7605 0.9621 0.6848; 0.7605 0.4621 0.6848; 0.4161 0.7118 0.5907; 0.4162 0.2118 0.5907; 0.9385 0.9619 0.5454; 0.9385 0.4619 0.5454; 0.5701 0.7118 0.4546; 0.5701 0.2118 0.4546; 0.0926 0.9619 0.4094; 0.0926 0.4619 0.4094; 0.7500 0.2120 0.3153; 0.7500 0.7120 0.3153; 0.2630 0.9623 0.2753; 0.2630 0.4623 0.2753"}}, "notes_on_the_results": {"doubts": ["This film has left the phase that it was cut from, so its values are those of what it became, and its energy for each area isn't that phase's surface energy. "]}, "run_times": ["a crystal's r²SCAN+rVV10 relaxation in VASP, with steps from PET-MAD, 11 runs (12 to 24 atoms): 274 to 1,537 s each on 16 vCPUs (AMD EPYC, Intel Xeon).", "a search of the faces with the learned potential PET-MAD, 2 runs (48 atoms): 377 to 465 s each on 16 vCPUs (AMD EPYC, Intel Xeon).", "a film's r²SCAN+rVV10 relaxation in VASP, with steps from PET-MAD, 7 runs (48 atoms): 497 to 2,188 s each on 16 vCPUs (AMD EPYC, Intel Xeon).", "relaxations with the learned potential PET-MAD (48 atoms): 121 s on 8 vCPUs (AMD EPYC).", "a film's single points in VASP, in r²SCAN+rVV10, r²SCAN, PBEsol and the LDA, with Bader's charges by critic2 (48 atoms): 640 s on 16 vCPUs (AMD EPYC).", "a film's one-shot HSE06 single point in VASP, after one in r²SCAN+rVV10 (48 atoms): 909 s on 16 vCPUs (AMD EPYC).", "a film's HSE06 single point in VASP, after one in r²SCAN+rVV10 (48 atoms): 5,226 s on 32 vCPUs (AMD EPYC).", "a crystal's single points in VASP, in r²SCAN+rVV10, r²SCAN, PBEsol and the LDA, with Bader's charges by critic2, 2 runs (12 atoms): 174 to 219 s each on 8 vCPUs (AMD EPYC).", "a crystal's one-shot HSE06 single point in VASP, after one in r²SCAN+rVV10, 4 runs (12 atoms): 171 to 204 s each on 8 vCPUs (AMD EPYC).", "a crystal's HSE06 single point in VASP, after one in r²SCAN+rVV10, 4 runs (12 atoms): 850 to 1,289 s each on 32 vCPUs (AMD EPYC).", "a crystal's single points in VASP, in r²SCAN+rVV10, r²SCAN, PBEsol and the LDA, with Bader's charges by critic2, 2 runs (12 atoms): 179 to 240 s each on 16 vCPUs (AMD EPYC).", "a crystal's r²SCAN+rVV10 relaxation in VASP, with steps from PET-MAD, 2 runs (12 atoms): 330 to 446 s each on 8 vCPUs (Intel Xeon)."]}